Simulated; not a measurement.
{"formula": "AlTi2VO6", "space_group": "P1", "property": "magnetic ground state among collinear orders", "method": {"name": "r²SCAN+U (U = 1.4 eV on Ti and 1 eV on V)", "program": "dft", "known_error": "On oxides and halides with a U in our tests, it told rightly whether a magnet has a net moment or is an antiferromagnet in 158 of 184, missed measured ordered moments by 0.3 μB on average, and gave an order to 10 of 11 that really have none. Its competing phases and elements may have used one too. Put on one zero, their energies agreed within 0.13 meV per atom in nine of ten, but about one magnetic run in fifty ended in another state."}, "notes": ["The moments are spins alone, and a site's is that within a sphere whose radius is about 0.4 of its atom's shortest bond.", "A label such as Ti1 counts that element's sites, in the structure's order.", "In our tests on oxides, the gap in r²SCAN with a U missed measured ones by 0.5 eV on average, and was about as often too wide as too narrow.", "With a U, an order of the d orbitals can distort a crystal far more than it really does."], "caution": "Some of these results are doubtful; see the notes after them.", "structure": {"cell": {"a": 5.04, "b": 5.042, "c": 5.385, "alpha": 62.12, "beta": 89.85, "gamma": 60.13}, "sites": [["Al", "1a", 0, 0, 0], ["Ti", "1a", 0.3008, 0.4037, 0.8977], ["Ti", "1a", 0.7986, 0.4038, 0.3943], ["V", "1a", 0.4975, 0.0058, 0.4958], ["O", "1a", 0.0743, 0.1934, 0.197], ["O", "1a", 0.1865, 0.2, 0.7135], ["O", "1a", 0.3878, 0.5391, 0.1982], ["O", "1a", 0.6106, 0.4792, 0.7167], ["O", "1a", 0.736, 0.8741, 0.199], ["O", "1a", 0.9079, 0.903, 0.712]], "relaxed_in": "r²SCAN+U (U = 1.4 eV on Ti and 1 eV on V)", "starting_structure": "a calculated one from the Alexandria database"}, "values": {"magnetic_order": "antiferromagnetic", "kind_of_order_is_decided_in_this_method": true, "net_moment_μB_per_formula_unit": 0.0, "site_moments_μB": {"Ti1": [0.61, -0.61], "V": [2.0, -2.0]}, "list_of_orders": [{"order": "spins opposed in 2/3 of the V–V pairs at 5.04 Å, 2/3 at 5.39 Å and 1/3 at 7.38 Å", "energy_meV_per_magnetic_atom": -5.6}, {"order": "spins opposed in 1/3 of the V–V pairs at 5.04 Å, 5/6 at 5.39 Å and half at 7.38 Å", "energy_meV_per_magnetic_atom": -5.4}, {"order": "the ground state's order (spins opposed in 2/3 of the V–V pairs at 5.04 Å, 2/3 at 5.39 Å and none at 7.38 Å)", "energy_meV_per_magnetic_atom": -5.4}, {"order": "spins opposed in none of the V–V pairs at 5.04 Å, all at 5.39 Å and all at 7.38 Å", "energy_meV_per_magnetic_atom": -5.4}, {"order": "parallel spins on V with Ti opposed", "energy_meV_per_magnetic_atom": 0}]}, "ground_state": {"method": "r²SCAN+U", "program": "dft", "energy_above_hull_meV_per_atom": 37}, "notes_on_the_results": {"notes": ["By their coarse meshes of k-points, the list's energies can be several meV off.", "The crystal's structure is within 0.1 Å of space group R3.", "The crystal's relaxation began in space group R3 with 10 atoms in the primitive cell, and didn't keep that symmetry.", "Spins are opposed in all of the Ti1–V pairs at 2.72 Å and in none at 3.43 Å. The spins form alternating (101) layers, 2.7 Å apart.", "This is the lowest state found from nine collinear starts. The list's distances and energies, per magnetic atom, are from rougher runs with fewer k-points, on the structure relaxed from parallel spins. With the two compared states relaxed and with the full k-points, this state lies 7.5 meV per magnetic atom below the state whose large V spins are parallel. The order that is lowest in the list has no final run to set against this one, so the pattern of the opposed spins is in doubt. The list leaves out further states, from −5.1 up. The atoms that count as magnetic here are half of the Ti and all of the V.", "The electrons with a U may settle in several states, and this is the lowest that a search found in this cell. The orbitals with a U have less symmetry than the starting structure, and the atoms were free to follow."]}}